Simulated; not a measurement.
{"formula": "TiCoRhSn", "space_group": "F-43m", "property": "plasma frequency and Fermi velocity", "method": {"name": "r²SCAN", "program": "The DFT code and BoltzTraP2 26.3.1", "known_error": "In our tests on 28 metals, its plasma frequencies missed the measured ones by 13% in the median and were mostly too high, most of all in the magnets Fe and FeSn, at 1.7 and 2.6 times the measured."}, "notes": ["BoltzTraP2 interpolated the bands from 726 irreducible k-points. The sums over the Fermi surface are at 300 K, without spin–orbit coupling. The plasma frequency is Drude's, unscreened. All electrons are taken to have one mean free path λ, which isn't calculated. Correlations that make electrons heavier are left out.", "These are the figures of the magnetic order that is given, and can change much with that order.", "The remaining notes are on the crystal's structure and ground state.", "r²SCAN puts the magnetic metals Cr, Fe and Co too low in energy beside many of their compounds, so one that has been made can seem unstable, most of all where that element is among its competing phases.", "r²SCAN can give a metal moments that are too large, or that the real one lacks, and can choose the wrong order."], "caution": "Some of these results are doubtful; see the notes after them.", "values": {"plasma_frequency_eV": 1.32, "rms_fermi_velocity_1e5_m_per_s": 2.34, "resistivity_times_mean_free_path_1e-16_ohm_m2": 67.5, "spin_polarisation_of_current_percent": 100}, "structure": {"cell": {"a": 6.216}, "sites": [["Ti", "4a", 0, 0, 0], ["Co", "4c", 0.25, 0.25, 0.25], ["Rh", "4d", 0.75, 0.75, 0.75], ["Sn", "4b", 0.5, 0.5, 0.5]], "relaxed_in": "r²SCAN", "starting_structure": "a calculated one from the Alexandria database"}, "ground_state": {"method": "r²SCAN", "program": "dft", "energy_above_hull_meV_per_atom": 4, "magnetic_order": "ferromagnetic"}, "notes_on_the_results": {"notes": ["The mean plasma frequency is 1.32 eV for the majority spin and 0.00 eV for the minority spin, which add in squares. In these sums the two spins have 0.18 and 0.00 states per eV and atom. With one relaxation time, the current's spin polarisation is 100%, in favour of the majority spin.", "In this method it has few carriers, whose number rests on a slight overlap of the bands, so these figures are only rough.", "The remaining notes are on the crystal's structure and ground state.", "The crystal's relaxation moved far from the starting structure.", "The crystal's relaxation began in space group I-4m2 with 4 atoms in the primitive cell, and ended within 0.03 Å of the higher symmetry of space group F-43m."]}, "run_times": {"this_property": ["r²SCAN single point with band energies, 5 runs (4 atoms, 16×16×16 k-mesh, spin-polarised): from 19 s (bands at 126 k-points) to 24 s (bands at 726 k-points) on 16 vCPUs (AMD EPYC), summing to 1.8 min.", "BoltzTraP2, band interpolation and Boltzmann transport, 3 runs (4 atoms): from 5 s (7 bands, 126 irreducible k-points) to 10 s (8 bands, 726 irreducible k-points) on 4 vCPUs (AMD EPYC), summing to 21 s.", "Together these used 30 vCPU-minutes."]}}